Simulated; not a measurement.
{"formula": "BaAgInBi2", "space_group": "I-4m2", "property": "Bader charges", "method": {"name": "r²SCAN+rVV10, with Bader's analysis of the density", "program": "our DFT code", "known_error": "In our tests on over 100 crystals, our DFT code's and VASP's mean charges of an element differed by 0.01 e in the median, and by about 0.3 e at most, in perchlorates, where our DFT code's match a calculation with all the electrons."}, "notes": ["A Bader charge is not an oxidation state: in a salt it's usually smaller, and in an alloy it also counts how the atoms share the space.", "Our own script averages the atoms' charges, and gives any maximum of the density on a bond between two like atoms of a non-metal or metalloid to those atoms.", "Electrons between the atoms, as in an electride, count as an atom's unless the density has a maximum there.", "The values leave out spin–orbit coupling."], "values": {"mean_charges_e": {"Ba": 1.3, "Ag": -0.11, "In": 0.34, "Bi": -0.76}, "mean_basin_volumes_Å3": {"Ba": 30.3, "Ag": 24.1, "In": 25.3, "Bi": 38.4}}, "structure": {"cell": {"a": 4.62, "c": 14.67}, "sites": [["Ba", "2a", 0, 0, 0], ["Ag", "2c", 0, 0.5, 0.25], ["In", "2d", 0, 0.5, 0.75], ["Bi", "4e", 0, 0, 0.3808]], "relaxed_in": "r²SCAN+rVV10", "starting_structure": "a calculated one from the Alexandria database"}, "ground_state": {"method": "r²SCAN+rVV10", "program": "our DFT code", "energy_above_hull_meV_per_atom": 65, "magnetic_order": "none"}, "notes_on_the_results": {"notes": ["The remaining notes are on the crystal's structure and ground state.", "Spin–orbit coupling takes the ground state's density of states at the Fermi level from 0.09 to 0.15 per eV per atom."]}, "run_times": {"this_property": ["Our DFT code, r²SCAN+rVV10 single point with Bader charges (5 atoms, 576 k-points): 25 s on 4 vCPUs (AMD EPYC)."]}}